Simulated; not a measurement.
{"series": "Ions by the loss of Cp from MoCp(OH)ₙ, in the gas", "what_changes": "the number of OH ligands, n", "about": "These values are gathered from the members' own records, and the series may have further members that aren't given here. A pair of members is compared in the methods that have both. The methods disagree on it if two put it in opposite orders, each by more than any stated margin, and it's otherwise too close to tell if one is within that margin. Signs are counted likewise. A percentage is null where the mean size is within the margin. Agreement between methods doesn't show that they're right.", "quantities": [{"quantity": "the threshold at 0 K of dissociative attachment, with the electron on what is lost, in eV", "methods_and_checks": ["A threshold is the least energy that an electron has to bring for the parts at rest, with no barrier or resonance calculated, and a negative one means that the step gives out energy. Single points in PySCF, in a triple-zeta basis with diffuse functions (quadruple zeta for CCSD(T)), on ωB97X-D3(BJ) structures, with a shared spin–orbit shift and, unless the value is vertical, zero-point energy. A member may never have been made. Each ion has the lowest form that any start reached. Other isomers weren't searched for, and may lie lower. Thresholds of attachment aren't checked against measurements."], "members": [{"member": "e⁻ + MoCp → Mo + Cp⁻", "ωB97M-V": 0.59, "PBE0-D3(BJ)": 0.47, "r²SCAN-D4": 0.41, "B2GP-PLYP-D3(BJ)": 0.65, "CCSD(T)": 0.54}, {"member": "e⁻ + MoCp(OH) → Mo(OH) + Cp⁻", "ωB97M-V": 2.32, "PBE0-D3(BJ)": 2.23, "r²SCAN-D4": 2.09, "B2GP-PLYP-D3(BJ)": 2.52, "CCSD(T)": 2.44}, {"member": "e⁻ + MoCp(OH)2 → Mo(OH)2 + Cp⁻", "note": "The methods disagree on the spin of MoCp(OH)2: the quartet is lower in PBE0-D3(BJ) and r²SCAN-D4, by up to 0.10 eV. The relaxed MoCp(OH)2 is taken as the doublet in every method.", "ωB97M-V": 1.82, "PBE0-D3(BJ)": 1.64, "r²SCAN-D4": 1.63, "B2GP-PLYP-D3(BJ)": 1.82, "CCSD(T)": 1.86}], "agreement": {"margin": 0.05, "all methods": {"on_each_member's_sign": {"agree": 3, "disagree": 0}, "on_each_pair's_order": {"agree": 3, "disagree": 0}}, "PBE0-D3(BJ) against ωB97M-V": {"on_each_member's_sign": {"agree": 3, "disagree": 0}, "on_each_pair's_order": {"agree": 3, "disagree": 0}, "mean_difference": -0.13, "mean_absolute_difference_as_percent_of_the_mean_size": 8.2, "mean_absolute_difference_in_changes_between_members_as_percent_of_their_mean_size": 5.2}, "r²SCAN-D4 against ωB97M-V": {"on_each_member's_sign": {"agree": 3, "disagree": 0}, "on_each_pair's_order": {"agree": 3, "disagree": 0}, "mean_difference": -0.2, "mean_absolute_difference_as_percent_of_the_mean_size": 12.7, "mean_absolute_difference_in_changes_between_members_as_percent_of_their_mean_size": 2.9}, "B2GP-PLYP-D3(BJ) against ωB97M-V": {"on_each_member's_sign": {"agree": 3, "disagree": 0}, "on_each_pair's_order": {"agree": 3, "disagree": 0}, "mean_difference": 0.0867, "mean_absolute_difference_as_percent_of_the_mean_size": 5.5, "mean_absolute_difference_in_changes_between_members_as_percent_of_their_mean_size": 11.6}, "CCSD(T) against ωB97M-V": {"on_each_member's_sign": {"agree": 3, "disagree": 0}, "on_each_pair's_order": {"agree": 3, "disagree": 0}, "mean_difference": 0.0367, "mean_absolute_difference_as_percent_of_the_mean_size": 4.4, "mean_absolute_difference_in_changes_between_members_as_percent_of_their_mean_size": 9.8}}}, {"quantity": "the threshold at 0 K of dissociative ionisation, in eV", "methods_and_checks": ["A threshold is the least energy that an electron has to bring for the parts at rest, with no barrier or resonance calculated, and a negative one means that the step gives out energy. Single points in PySCF, in a triple-zeta basis with diffuse functions (quadruple zeta for CCSD(T)), on ωB97X-D3(BJ) structures, with a shared spin–orbit shift and, unless the value is vertical, zero-point energy. A member may never have been made. Each ion has the lowest form that any start reached. Other isomers weren't searched for, and may lie lower. The check that follows covers only the members that are marked as within it. On 16 measured thresholds of dissociative ionisation (of halomethanes, three hydrides and three carbonyls), ωB97M-V is off by a mean of 0.25 eV (2.1%), which passes the limit of 3% that was set beforehand, as do its trends."], "members": [{"member": "e⁻ + MoCp → Mo⁺ + Cp + 2 e⁻", "ωB97M-V": 9.29, "PBE0-D3(BJ)": 9.4, "r²SCAN-D4": 9.57, "B2GP-PLYP-D3(BJ)": 9.45, "CCSD(T)": 9.44}, {"member": "e⁻ + MoCp(OH) → Mo(OH)⁺ + Cp + 2 e⁻", "note": "CCSD(T) is unsure, since its triples move it by 0.60 eV for this value.", "ωB97M-V": 11.49, "PBE0-D3(BJ)": 11.53, "r²SCAN-D4": 11.54, "B2GP-PLYP-D3(BJ)": 11.82, "CCSD(T)": 11.84}, {"member": "e⁻ + MoCp(OH)2 → Mo(OH)2⁺ + Cp + 2 e⁻", "note": "The methods disagree on the spin of MoCp(OH)2: the quartet is lower in PBE0-D3(BJ) and r²SCAN-D4, by up to 0.10 eV. The relaxed MoCp(OH)2 is taken as the doublet in every method.", "ωB97M-V": 10.66, "PBE0-D3(BJ)": 10.45, "r²SCAN-D4": 10.33, "B2GP-PLYP-D3(BJ)": 10.62, "CCSD(T)": 10.69}], "agreement": {"margin": 0.05, "all methods": {"on_each_member's_sign": {"agree": 3, "disagree": 0}, "on_each_pair's_order": {"agree": 3, "disagree": 0}}, "PBE0-D3(BJ) against ωB97M-V": {"on_each_member's_sign": {"agree": 3, "disagree": 0}, "on_each_pair's_order": {"agree": 3, "disagree": 0}, "mean_difference": -0.02, "mean_absolute_difference_as_percent_of_the_mean_size": 1.1, "mean_absolute_difference_in_changes_between_members_as_percent_of_their_mean_size": 14.5}, "r²SCAN-D4 against ωB97M-V": {"on_each_member's_sign": {"agree": 3, "disagree": 0}, "on_each_pair's_order": {"agree": 3, "disagree": 0}, "mean_difference": 0.0, "mean_absolute_difference_as_percent_of_the_mean_size": 2.1, "mean_absolute_difference_in_changes_between_members_as_percent_of_their_mean_size": 27.7}, "B2GP-PLYP-D3(BJ) against ωB97M-V": {"on_each_member's_sign": {"agree": 3, "disagree": 0}, "on_each_pair's_order": {"agree": 3, "disagree": 0}, "mean_difference": 0.15, "mean_absolute_difference_as_percent_of_the_mean_size": 1.7, "mean_absolute_difference_in_changes_between_members_as_percent_of_their_mean_size": 16.8}, "CCSD(T) against ωB97M-V": {"on_each_member's_sign": {"agree": 3, "disagree": 0}, "on_each_pair's_order": {"agree": 3, "disagree": 0}, "mean_difference": 0.177, "mean_absolute_difference_as_percent_of_the_mean_size": 1.7, "mean_absolute_difference_in_changes_between_members_as_percent_of_their_mean_size": 14.5}}}, {"quantity": "the threshold at 0 K of dissociative attachment, with the electron on what remains, in eV", "methods_and_checks": ["A threshold is the least energy that an electron has to bring for the parts at rest, with no barrier or resonance calculated, and a negative one means that the step gives out energy. Single points in PySCF, in a triple-zeta basis with diffuse functions (quadruple zeta for CCSD(T)), on ωB97X-D3(BJ) structures, with a shared spin–orbit shift and, unless the value is vertical, zero-point energy. A member may never have been made. Each ion has the lowest form that any start reached. Other isomers weren't searched for, and may lie lower. Thresholds of attachment aren't checked against measurements."], "members": [{"member": "e⁻ + MoCp → Mo⁻ + Cp", "ωB97M-V": 1.76, "PBE0-D3(BJ)": 1.86, "r²SCAN-D4": 1.77, "B2GP-PLYP-D3(BJ)": 1.92, "CCSD(T)": 1.66}, {"member": "e⁻ + MoCp(OH) → Mo(OH)⁻ + Cp", "ωB97M-V": 3.36, "PBE0-D3(BJ)": 3.45, "r²SCAN-D4": 3.29, "B2GP-PLYP-D3(BJ)": 3.72, "CCSD(T)": 3.45}, {"member": "e⁻ + MoCp(OH)2 → Mo(OH)2⁻ + Cp", "note": "The methods disagree on the spin of MoCp(OH)2: the quartet is lower in PBE0-D3(BJ) and r²SCAN-D4, by up to 0.10 eV. The relaxed MoCp(OH)2 is taken as the doublet in every method. In the reference determinant of B2GP-PLYP-D3(BJ), Mo(OH)2⁻ is a mixture of spins (⟨S²⟩ is 4.06, against 3.75 for a pure quartet), which makes B2GP-PLYP-D3(BJ) less sure.", "ωB97M-V": 2.76, "PBE0-D3(BJ)": 2.78, "r²SCAN-D4": 2.79, "B2GP-PLYP-D3(BJ)": 2.93, "CCSD(T)": 2.8}], "agreement": {"margin": 0.05, "all methods": {"on_each_member's_sign": {"agree": 3, "disagree": 0}, "on_each_pair's_order": {"agree": 3, "disagree": 0}}, "PBE0-D3(BJ) against ωB97M-V": {"on_each_member's_sign": {"agree": 3, "disagree": 0}, "on_each_pair's_order": {"agree": 3, "disagree": 0}, "mean_difference": 0.07, "mean_absolute_difference_as_percent_of_the_mean_size": 2.7, "mean_absolute_difference_in_changes_between_members_as_percent_of_their_mean_size": 5.0}, "r²SCAN-D4 against ωB97M-V": {"on_each_member's_sign": {"agree": 3, "disagree": 0}, "on_each_pair's_order": {"agree": 3, "disagree": 0}, "mean_difference": -0.01, "mean_absolute_difference_as_percent_of_the_mean_size": 1.4, "mean_absolute_difference_in_changes_between_members_as_percent_of_their_mean_size": 6.3}, "B2GP-PLYP-D3(BJ) against ωB97M-V": {"on_each_member's_sign": {"agree": 3, "disagree": 0}, "on_each_pair's_order": {"agree": 3, "disagree": 0}, "mean_difference": 0.23, "mean_absolute_difference_as_percent_of_the_mean_size": 8.8, "mean_absolute_difference_in_changes_between_members_as_percent_of_their_mean_size": 12.5}, "CCSD(T) against ωB97M-V": {"on_each_member's_sign": {"agree": 3, "disagree": 0}, "on_each_pair's_order": {"agree": 3, "disagree": 0}, "mean_difference": 0.01, "mean_absolute_difference_as_percent_of_the_mean_size": 2.9, "mean_absolute_difference_in_changes_between_members_as_percent_of_their_mean_size": 11.9}}}]}